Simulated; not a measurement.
{"formula": "UO2(H2AsO4)2·H2O", "space_group": "C2/c", "property": "Seebeck coefficient against doping and temperature", "of": {"carriers": "electrons"}, "method": {"name": "Boltzmann equation at a constant relaxation time, on HSE06's bands with spin–orbit coupling, as our own script fitted them to its levels and r²SCAN's", "program": "The DFT code and BoltzTraP2 26.3.1", "known_error": "In our only tests with gaps over 1 eV in r²SCAN, on three oxides and TiCoSb, whose gaps reach 2.2 eV, it fell short of all 14 measured coefficients, typically by a third."}, "notes": ["BoltzTraP2 interpolated the bands from 33 k-points that symmetry leaves distinct, and misses further points near the edges by about 1 meV.", "Each mass is that of one parabolic band with as many electrons and the same conductivity or Seebeck coefficient.", "While one sign of carrier conducts, the coefficient depends on how the relaxation time changes with energy, and not on its length. The second set of values has scattering in proportion to the density of states, which in doped crystals missed measurements by more, nearly always falling short, and sometimes had the wrong sign.", "Doping only moves the Fermi level in the static crystal's bands, which is crude at 10²¹ per cm³. Phonon drag and polarons are left out, and whether the crystal can be so doped or so heated isn't calculated.", "The remaining notes are on the crystal's structure and ground state.", "Where empty 5f levels set the gap, that in r²SCAN+rVV10 can be far narrower than a hybrid functional's, and we haven't tested it against measurement.", "With spin–orbit coupling a gap in r²SCAN+rVV10 is usually too narrow, so it needn't be nearer the real one than the gap without."], "caution": "Some of these results are doubtful; see the notes after them.", "values": {"net_doping_per_cm3": [1e+18, 1e+19, 1e+20, 1e+21], "seebeck_coefficient_microvolt_per_K": {"300 K": [-794, -596, -397, -192], "600 K": [-814, -616, -417, -214], "900 K": [-825, -627, -428, -225]}, "seebeck_coefficient_with_scattering_by_density_of_states_microvolt_per_K": {"300 K": [-801, -602, -403, -199], "600 K": [-821, -622, -424, -221], "900 K": [-833, -634, -436, -234]}, "seebeck_coefficient_by_axis_microvolt_per_K": {"best conducting": {"300 K": [-793, -594, -395, -190], "600 K": [-810, -612, -413, -210], "900 K": [-822, -623, -424, -221]}, "second": {"300 K": [-823, -624, -426, -224], "600 K": [-851, -652, -454, -253], "900 K": [-857, -658, -460, -258]}, "third": {"300 K": [-805, -607, -408, -206], "600 K": [-844, -646, -447, -247], "900 K": [-854, -655, -456, -255]}}, "conductivity_over_relaxation_time_1e18_per_ohm_m_s": {"300 K": [0.00012, 0.0012, 0.012, 0.11], "600 K": [5.6e-05, 0.00056, 0.0056, 0.051], "900 K": [3.5e-05, 0.00035, 0.0035, 0.033]}, "conductivity_over_relaxation_time_by_axis_1e18_per_ohm_m_s": {"best conducting": {"300 K": [0.00033, 0.0033, 0.033, 0.29], "600 K": [0.00015, 0.0015, 0.015, 0.14], "900 K": [9.5e-05, 0.00095, 0.0094, 0.087]}, "second": {"300 K": [1.7e-05, 0.00017, 0.0017, 0.016], "600 K": [1.1e-05, 0.00011, 0.001, 0.01], "900 K": [7.8e-06, 7.8e-05, 0.00078, 0.0075]}, "third": {"300 K": [8.7e-06, 8.7e-05, 0.00086, 0.0078], "600 K": [5e-06, 5e-05, 0.00049, 0.0047], "900 K": [3.6e-06, 3.6e-05, 0.00036, 0.0034]}}, "fermi_level_above_the_conduction_band_bottom_eV": {"300 K": [-0.22, -0.16, -0.1, -0.04], "600 K": [-0.47, -0.35, -0.23, -0.1], "900 K": [-0.71, -0.54, -0.36, -0.17]}, "conductivity_mass_in_electron_masses": {"300 K": [240, 240, 240, 270], "600 K": [500, 500, 510, 550], "900 K": [800, 800, 800, 860]}, "seebeck_mass_in_electron_masses": {"300 K": [10, 10, 10, 8.9], "600 K": [6.0, 6.0, 5.9, 5.4], "900 K": [4.3, 4.3, 4.3, 4.0]}, "highest_power_factor_over_relaxation_time_1e10_W_per_m_K2_s": {"300 K": 0.39, "600 K": 0.23, "900 K": 0.17}, "doping_at_that_power_factor_per_cm3": {"300 K": 9e+20, "600 K": 1e+21, "900 K": 1e+21}, "seebeck_coefficient_at_that_power_factor_microvolt_per_K": {"300 K": -206, "600 K": -214, "900 K": -225}, "gap_of_these_bands_eV": 4.56}, "structure": {"cell": {"a": 13.091, "b": 8.765, "c": 8.896, "beta": 125.12}, "sites": [["U", "4e", 0, 0.1519, 0.25], ["H", "8f", 0.028, 0.1883, 0.6917], ["H", "8f", 0.0986, 0.399, 0.0815], ["H", "8f", 0.2432, 0.1081, 0.2207], ["As", "8f", 0.1861, 0.4935, 0.94], ["O", "4e", 0, 0.8758, 0.25], ["O", "8f", 0.0541, 0.1546, 0.4853], ["O", "8f", 0.0726, 0.4122, 0.9526], ["O", "8f", 0.1243, 0.364, 0.2859], ["O", "8f", 0.1998, 0.0536, 0.3488], ["O", "8f", 0.2297, 0.3515, 0.8566]], "relaxed_in": "r²SCAN+rVV10", "starting_structure": "a calculated one from the Materials Project"}, "ground_state": {"method": "r²SCAN+rVV10", "program": "dft", "energy_above_hull_meV_per_atom": 0, "magnetic_order": "none"}, "notes_on_the_results": {"notes": ["The electrons are so heavy that they may hop rather than move in bands, which the calculation assumes.", "The bands are r²SCAN's, corrected by a fit to HSE06's own levels at 38 k-points. Near the edges the fit misses a point that is left out of it by about 15 meV, on average.", "The bands have a gap of 4.56 eV, against a gap of 2.55 eV in r²SCAN with spin–orbit coupling. HSE06 places f bands only roughly, so these results would be unreliable if the narrow f bands of U lay near a band edge, which this calculation doesn't tell.", "Within 0.3 eV of their bottom, the conduction bands have minima at the zone-boundary point k = (1, 0, 0) (one valley), at the zone-boundary point k = (0, 0, 0.5) (one valley, 0.02 eV higher), at the zone-boundary point k = (1, 0, 0) (one valley, 0.09 eV higher) and at the zone-boundary point k = (0.5, 0.5, 0) (one valley, 0.10 eV higher). Here k is in the reciprocal axes of the conventional cell. Near the valence band's top the fit misses one of HSE06's own levels by 45 meV. Valleys with a barrier of under 15 meV between them count as one.", "The electrons are so heavy that their band is probably the f band of U, so these values are unreliable.", "The values without an axis are for grains of all orientations side by side. In so low a symmetry the axes are the conductivity's principal ones, which are found anew at each doping and temperature. It can conduct under 5% as well along the third as it does at best, so the coefficient there is of little use.", "The highest power factor is sought among the dopings of 10¹⁷ to 10²¹ per cm³ that give the coefficient the carriers' own sign, and leave the Fermi level within 0.5 eV of the gap. At 600 and 900 K it is still rising at one of those limits."]}, "run_times": {"this_property": ["r²SCAN single point (40 atoms, 24 k-points): 21 s on 4 vCPUs (AMD EPYC).", "r²SCAN single point (40 atoms, 100 k-points): 20 s on 16 vCPUs (AMD EPYC).", "r²SCAN single point with band energies, 2 runs (40 atoms, 24 k-points): 16 s (bands at 33 k-points) and 27 s (bands at 74 k-points) on 16 vCPUs (AMD EPYC).", "r²SCAN+SOC single point with band energies, 4 runs (40 atoms, 24 k-points): from 32 s (bands at 33 k-points) to 39 s (bands at 6 k-points) on 16 vCPUs, summing to 2.3 min.", "Gaussian-process model of a hybrid's correction to the bands, 4 runs: 1 s each on 4 vCPUs (Intel Xeon), summing to 4 s.", "HSE06+SOC single point with band energies, 6 runs (40 atoms, 12 k-points, light settings): from 6.5 min (bands at 2 k-points) to 10 min (bands at 6 k-points) on 32 vCPUs (Intel Xeon), summing to 52 min.", "BoltzTraP2, band interpolation and Boltzmann transport (40 atoms, 25 bands, 33 irreducible k-points): 5 s on 4 vCPUs (Intel Xeon).", "BoltzTraP2, band interpolation and search for valleys (40 atoms, 25 bands, 33 irreducible k-points): 2 s on 4 vCPUs (Intel Xeon).", "Together these used 28 vCPU-hours."]}}